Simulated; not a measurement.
{"formula": "K4Ge(P2S6)2", "space_group": "C2/c", "property": "relaxed structure and ground state", "method": {"name": "r²SCAN", "program": "dft", "in_general": "The crystal is relaxed with density functional theory in a plane-wave PAW code, using r²SCAN, a meta-GGA functional, with spin. DFT starts from a learned potential's guess (PET-MAD or PET-OMat) where that lies near the starting structure, and from the starting structure too where the guess goes far. A few collinear magnetic orders are tried wherever a moment survives, and the relaxation keeps the starting symmetry unless such an order lowers it. All this is at 0 K, for perfectly ordered crystals, without zero-point energy, spin–orbit coupling, a Hubbard U or long-range dispersion forces."}, "values": {"volume_Å3_per_atom": 26.76, "density_g_per_cm3": 2.18, "formation_energy_eV_per_atom": -0.793, "cohesive_energy_eV_per_atom": 3.47, "band_gap_eV": 2.56, "least_direct_gap_eV": 2.6, "magnetic_order": "none"}, "structure": {"cell": {"a": 12.303, "b": 7.932, "c": 23.421, "beta": 100.45}, "sites": [["K", "8f", 0.101, 0.0841, 0.1835], ["K", "8f", 0.186, 0.4796, 0.5444], ["Ge", "4e", 0, 0.5391, 0.25], ["P", "8f", 0.0977, 0.2894, 0.8744], ["P", "8f", 0.147, 0.4358, 0.3833], ["S", "8f", 0.0397, 0.3052, 0.4184], ["S", "8f", 0.0627, 0.3236, 0.6799], ["S", "8f", 0.0783, 0.2105, 0.9511], ["S", "8f", 0.1409, 0.3758, 0.2918], ["S", "8f", 0.1933, 0.1591, 0.8304], ["S", "8f", 0.1964, 0.0755, 0.5783]], "relaxed_in": "r²SCAN", "starting_structure": "a measured one from the Crystallography Open Database", "before_relaxation": {"space_group": "C2/c", "cell": {"a": 12.169, "b": 7.838, "c": 23.185, "beta": 100.19}, "sites": [["K", "8f", 0.0974, 0.0821, 0.1841], ["K", "8f", 0.1862, 0.4786, 0.5458], ["Ge", "4e", 0, 0.5367, 0.25], ["P", "8f", 0.0955, 0.2906, 0.874], ["P", "8f", 0.1473, 0.4357, 0.3834], ["S", "8f", 0.0406, 0.3019, 0.4192], ["S", "8f", 0.0655, 0.3275, 0.6797], ["S", "8f", 0.0764, 0.2097, 0.9511], ["S", "8f", 0.1413, 0.3722, 0.2922], ["S", "8f", 0.1899, 0.159, 0.8285], ["S", "8f", 0.1951, 0.0711, 0.5783]]}}, "measured": ["Measured at an unlisted temperature: a = 12.169 Å, b = 7.838 Å, c = 23.185 Å and β = 100.19° (Morris et al., Journal of the American Chemical Society, 2012; COD 4119038). The relaxed volume is 3.3% larger. In the measured cell, the relaxed fractional coordinates put every atom within 0.06 Å of its measured place."], "notes_on_the_results": {"notes": ["Relaxed K₄Ge(P₂S₆)₂: space group C2/c, 42 atoms in the primitive cell, 26.76 Å³ per atom, 2.18 g/cm³", "Neighbours: K1 has 8 S at 3.18 to 3.93 Å [1 more S at 4.06 Å]. K2 has 10 S at 3.30 to 4.02 Å [2 more S at 4.79 to 4.92 Å]. Ge has 4 S (2 at 2.22 and 2 at 2.24 Å) [GeS₄ tetrahedron, angles 105 to 121°]. P1 and P2 have 3 S at 1.96 to 2.18 Å and 1 P at 2.26 Å. S1 and S6 have 1 P at 1.97 Å and 3 K at 3.18 to 3.50 Å. S2 has 1 P at 2.16 Å, 1 Ge at 2.22 Å (P–S–Ge 95°) and 2 K at 3.27 and 3.96 Å. S3 and S5 have 1 P at 1.96 to 1.99 Å and 3 K (2 at 3.31 to 3.42 and 1 at 3.91 to 3.93 Å). S4 has 1 P at 2.18 Å, 1 Ge at 2.24 Å (P–S–Ge 101°) and 3 K (1 at 3.40, 1 at 3.53 and 1 at 3.90 Å). The shortest K–P distance is 3.73 Å.", "Formation energy: −0.793 eV per atom, from bcc K (space group Im-3m), Ge (space group Fd-3m), black P (space group Cmce; measured enthalpies usually start from red P or else from white P, which lies higher) and orthorhombic S₈ (space group Fddd).", "Magnetism: no moments survive from a start with parallel spins.", "Band gap (r²SCAN): 2.56 eV, indirect, from a point near k = (0.47, 0, −0.47) to a point near k = (0, 0.17, 0). At their nearest, the two edges' k-points lie 0.29 Å⁻¹ apart. The least direct gap is 2.60 eV, at Γ. Here k is in the reciprocal axes of the conventional cell."]}, "run_times": {"this_calculation": ["The learned potential PET-MAD, first guess at the structure, which DFT may not use (42 atoms): 14 s on 4 vCPUs (AMD EPYC).", "r²SCAN single point, 2 runs (42 atoms): 13 s (36 k-points) and 22 s (12 k-points, spin-polarised) on 16 vCPUs (AMD EPYC).", "r²SCAN relaxation (42 atoms, 12 k-points, 6 steps): 21 s on 16 vCPUs (AMD EPYC).", "r²SCAN single point with band energies, 2 runs (42 atoms, 12 k-points): 16 s (bands at 25 k-points) and 33 s (bands at 37 k-points) on 16 vCPUs (AMD EPYC).", "Together these used 29 vCPU-minutes."]}}